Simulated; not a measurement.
{"step": "CH3CHCH* → CH3CCH* + H*", "face": "Co(0001)", "about": "Part of a network of reactions for the thermal atomic layer deposition of Co on itself. The slab was cut from the crystal at rev-vdW-DF2's lattice (a = 2.478, c = 4.003 Å), and is 6.0 Å thick, with its lowest 50% of atoms held. It's a magnet in rev-vdW-DF2, with up to 1.7 μB on an atom, and the learned potentials that proposed its structures take no spin. In rev-vdW-DF2's tests of this slab with Cl, CO and an adatom, a finer k-mesh than the energies' moved an energy of adsorption by up to 0.02 eV (1.2%), a wider cell (where the site was the same) by 0.01 eV (0.7%), and more held layers by 0.02 eV (0.9%), where the percentages are of those energies' mean size. r²SCAN+rVV10 makes the clean slab a stronger magnet than rev-vdW-DF2 does (1.80 μB an atom against 1.67), and can stand apart on it: counted from CH₄ and H₂, it puts a C atom 0.67 eV higher, against at most 0.13 on the pure metals without spin.", "method": "Plane-wave PAW DFT in our DFT code. rev-vdW-DF2 made the structures and vibrations, from starts that learned potentials proposed, and r²SCAN+rVV10, optB88-vdW and RPBE are single points on those structures. optB88-vdW is close kin to rev-vdW-DF2, so their agreement shows little, and RPBE has no dispersion, so it binds large fragments too weakly. A star marks what is adsorbed. Each fragment is alone in its cell on a clean face, where a film that grows is crowded and rough. Energies are electronic, with no zero-point energy unless they say so. The slab is Co64, with its lowest 32 atoms held, in a cell of 0.85 nm² by 22.5 Å, with a dipole correction. Its k-mesh is 2×2 shifted for structures and 3×3 shifted for energies, which are extrapolated from a Gaussian smearing of 0.2 eV. Each energy had a search for lower electronic states. rev-vdW-DF2's also tested for a magnet, and the other methods have spin only where it found one. Wavenumbers are with the slab held still, so by the reduced mass the stretch of a bond to one of its atoms is too low, by up to about half where that atom is much the lighter. Reactants and products are each at their lowest found, and apart, from runs that aren't among those timed here. Atoms count as bonded within 1.22 times the sum of their covalent radii plus 0.1 Å, and hollows of different stacking aren't told apart.", "search": "The learned potential PET-MAD began 18 scans and 40 guesses with the bonds half made, and refined the lowest, which it also tried at 24 other places. Another learned potential climbed from 32 copies of the lowest tops. DFT tried 3 of the lowest paths, and a lower one may exist. Moves between sites and conformers are taken to be faster than the step. One calculator jumped between all these structures, which is the likely cause of any warning on its trajectory's energy.", "known_errors": ["Against 15 barriers of small molecules on Ru, Rh, Ir and NiAl, derived from measurements (three are those of functionals that match molecular beams, one of them RPBE), the mean absolute error was 0.41 eV (46% of the mean size) in rev-vdW-DF2, 0.50 (55%) in r²SCAN+rVV10, 0.35 (39%) in optB88-vdW and 0.16 (18%) in RPBE. On average rev-vdW-DF2 put the 7 from the gas 0.56 eV (77%) too low, the 5 splittings on the surface 0.29 eV (31%) too low and the 3 recombinations 0.28 eV (22%) too high. In rev-vdW-DF2, 29 differences between them of over 0.2 eV (0.87 on average) were 58% off, and 86% had the right sign. So rev-vdW-DF2 missed our pass mark (0.2 eV and 25%, with differences under 50% off and 85% right in sign). RPBE met it. Trends between faces are barely tested. No measured case had a halogen, a precursor or a large ligand, or was on Mo or a silicide.", "A random 162 steps were searched again on PET-MAD alone, about three times as hard and from another seed. In rev-vdW-DF2 its top was over 0.1 eV lower (about 14% of a typical barrier) in 24, and that much higher in 11. Only 10 of the lower ones were converged saddles that lead to the products, and those were at most 0.5 eV lower.", "As a test of the program alone, VASP made r²SCAN+rVV10 single points on the same structures for 1099 steps of smaller fragments without spin. Its barriers differed from our DFT code's by a mean 0.004 eV (0.6% of their mean size), and by at most 0.03."], "outcome": "The top is a saddle that was converged on DFT's forces, with a negative curvature along its mode. DFT relaxations from its two sides gave the structures before and after it. Those could stop at 0.05 eV/Å, so either may be a shelf and no true minimum.", "top_above_the_reactants_eV": {"rev-vdW-DF2": 0.19, "r²SCAN+rVV10": 0.09, "optB88-vdW": 0.27, "RPBE": 0.29, "range": "0.20 eV, 95% of their mean size (0.18 eV without RPBE)"}, "reaction_energy_eV": {"rev-vdW-DF2": -0.74, "r²SCAN+rVV10": -0.89, "optB88-vdW": -0.65, "RPBE": -0.59, "range": "0.30 eV, 42% of their mean size (0.24 eV without RPBE)", "signs": "agree"}, "rates": {"about": "By transition-state theory, at kT/h over the highest in free energy of the top and the two sides, with no tunnelling, diffusion or count of equivalent paths. Where two fragments meet, a constant is per site, and is to be multiplied by both coverages. The adsorbate's atoms vibrate harmonically on a rigid slab, with imaginary modes and those under 50 cm⁻¹ raised to that, which understates the entropy of what is loosely bound.", "°C": [200, 300, 400], "forward": {"rev-vdW-DF2_zero_point_change_to_the_top_eV": -0.08, "rev-vdW-DF2_prefactor_over_the_top_at_300_°C_per_s": "2.5e+12", "log10_rate_constant_per_s": {"rev-vdW-DF2": [11.1, 11.4, 11.5], "r²SCAN+rVV10": [12.2, 12.2, 12.3], "optB88-vdW": [10.3, 10.7, 11.0], "RPBE": [10.1, 10.5, 10.8], "range": [2.1, 1.7, 1.5], "range_without_RPBE": [1.9, 1.5, 1.3]}}, "backward": {"rev-vdW-DF2_zero_point_change_to_the_top_eV": 0.03, "rev-vdW-DF2_prefactor_over_the_top_at_300_°C_per_s": "4.0e+12", "log10_rate_constant_per_s": {"rev-vdW-DF2": [2.4, 4.2, 5.4], "r²SCAN+rVV10": [1.8, 3.7, 5.0], "optB88-vdW": [2.4, 4.2, 5.5], "RPBE": [3.0, 4.7, 5.8], "range": [1.2, 1.0, 0.8], "range_without_RPBE": [0.6, 0.5, 0.5]}}}, "in_rev-vdW-DF2": {"apart": {"CH3CHCH*": "C to 3 Co; H to 1 Co; C to 1 Co", "CH3CCH*": "C to 3 Co (×2)", "H*": "H to 3 Co"}, "along_the_path": {"before": {"eV_against_the_top_on_the_structures_mesh": -0.13, "parting_C3–H4_Å": 1.14, "bonded": "C to 3 Co; C to 1 Co"}, "top": {"eV_against_the_top_on_the_structures_mesh": 0.0, "parting_C3–H4_Å": 1.25, "bonded": "C to 3 Co (×2); H to 1 Co"}, "after": {"eV_against_the_top_on_the_structures_mesh": -0.81, "parting_C3–H4_Å": 2.71, "bonded": "C to 3 Co (×2); H to 3 Co"}}, "at_the_top": {"bonds_to_the_slab_Å": {"C1–Co(s)": [1.98, 1.99, 2.05], "C3–Co(s)": [2.06, 2.16, 2.31], "H4–Co(s)": [1.75]}, "own_bonds_Å": {"C1–H2": 1.1, "C1–C3": 1.43, "C3–H4": 1.25, "C3–C5": 1.52, "C5–H6": 1.1, "C5–H7": 1.1, "C5–H8": 1.1}, "bader_charge_e": -0.62, "bader_charges_e": {"C1": -0.47, "H2": 0.07, "C3": -0.27, "H4": -0.04, "C5": 0.04, "H6": 0.02, "H7": 0.02, "H8": 0.02}, "work_function_eV": {"clean": 5.21, "with_it": 4.47}, "d_band_centre_of_the_bonded_atoms_when_clean_eV": -1.39, "moment_of_the_cell_μB": {"clean": 106.89, "with_it": 105.48}, "largest_move_of_a_slab_atom_Å": 0.14, "wavenumbers_cm-1": "57i 132 136 203 253 334 390 523 723 868 899 963 1031 1073 1089 1263 1344 1418 1432 1508 2930 2932 2999 3024", "structure_Å": "C1 0.00 0.00 1.43; H2 0.50 0.46 2.31; C3 -1.28 -0.60 1.65; H4 -1.33 -1.81 1.34; C5 -1.97 -0.49 3.01; H6 -3.02 -0.80 2.95; H7 -1.93 0.55 3.35; H8 -1.45 -1.12 3.75; Co(s) 1.26 0.65 0.05; Co(s) 0.13 -1.53 0.08; Co(s) -1.25 0.72 0.07; Co(s) -2.46 -1.46 0.05"}}, "run_times": ["a search for a fragment's poses with the learned potential PET-MAD (72 atoms): 296 s on 16 vCPUs (AMD EPYC).", "a search for a step's saddles with the learned potential PET-MAD (72 atoms): 1,487 s on 16 vCPUs (Intel Xeon).", "rev-vdW-DF2 search for a saddle and its ends in our DFT code, with the learned potential PET-MAD choosing the steps, 2 runs (72 atoms): 1,228 to 1,715 s each on 16 vCPUs (Intel Xeon).", "rev-vdW-DF2 relaxation of a slab in our DFT code (64 atoms): 82 s on 16 vCPUs (Intel Xeon).", "rev-vdW-DF2 single point on a slab in our DFT code, with a search for lower electronic states, 3 runs (64 to 72 atoms): 138 to 294 s each on 16 vCPUs (Intel Xeon).", "r²SCAN+rVV10 single point on a slab in our DFT code, with a search for lower electronic states, 2 runs (64 to 72 atoms): 241 to 398 s each on 16 vCPUs (AMD EPYC, Intel Xeon).", "optB88-vdW single point on a slab in our DFT code, with a search for lower electronic states, 2 runs (64 to 72 atoms): 277 to 299 s each on 16 vCPUs (Intel Xeon).", "RPBE single point on a slab in our DFT code, with a search for lower electronic states, 2 runs (64 to 72 atoms): 124 to 283 s each on 16 vCPUs (AMD EPYC, Intel Xeon).", "searches for saddles and their ends with a learned potential, and not DFT (72 atoms): 27 s on one shared H100.", "rev-vdW-DF2 force constants of an adsorbate by finite differences in our DFT code, 2 runs (72 atoms): 417 to 810 s each on 16 vCPUs (AMD EPYC, Intel Xeon)."]}